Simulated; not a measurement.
{"formula": "RbSnF3", "space_group": "Pmmn", "property": "electric field gradients and quadrupole couplings", "method": {"name": "r²SCAN+rVV10", "program": "dft", "known_error": "In our tests on 74 crystals, 83 quadrupole couplings of various elements lay typically 10% from the measured ones, and within 25% four times in five, though small ones can be far off."}, "notes": ["The gradients are for atoms at rest. Vzz is the tensor's principal value of largest size. A coupling is the size of eQVzz/h, for the isotope's tabulated quadrupole moment Q (Stone, IAEA, INDC(NDS)-0833, 2021). A site's number counts its element's sites in the structure's order.", "Spin–orbit coupling is left out, which can move the gradients at and beside Sn. In our tests it moved some heavy elements' by next to nothing, and Bi's in Bi₂Se₃ by over half.", "The remaining notes are on the crystal's structure and ground state.", "The gap of a halide in r²SCAN+rVV10 is typically 25 to 35% too narrow, by our tests."], "caution": "The crystal's structure or ground state is in some doubt; see the notes after the results.", "structure": {"origin_choice": 2, "cell": {"a": 4.34, "b": 6.101, "c": 7.818}, "sites": [["Rb", "2a", 0.25, 0.25, 0.124], ["Sn", "2a", 0.25, 0.25, 0.626], ["F", "2b", 0.25, 0.75, 0.302], ["F", "4e", 0.25, 0.0159, 0.8098]], "relaxed_in": "r²SCAN+rVV10", "starting_structure": "a calculated one from the Alexandria database"}, "values": {"sites": {"Rb": {"Vzz_1e21_V_per_m2": 3.19, "asymmetry": 0.62, "Vzz_axis": "along c", "isotope": "87Rb", "quadrupole_coupling_size_MHz": 10.3, "highest_NQR_line_MHz": 5.47}, "Sn": {"Vzz_1e21_V_per_m2": -27.5, "asymmetry": 0.16}, "F1": {"Vzz_1e21_V_per_m2": 7.99, "asymmetry": 0.02}, "F2": {"Vzz_1e21_V_per_m2": 8.47, "asymmetry": 0.21}}}, "ground_state": {"method": "r²SCAN+rVV10", "program": "dft", "energy_above_hull_meV_per_atom": 17, "magnetic_order": "none"}, "notes_on_the_results": {"notes": ["The remaining notes are on the crystal's structure and ground state.", "The crystal's relaxation moved far from the starting structure.", "The crystal's relaxation began in space group P2_1/m with 10 atoms in the primitive cell, and ended within 0.03 Å of the higher symmetry of space group Pmmn.", "Another structure of this formula, a measured one (COD 1562485) in space group P2_1/c, lies 11 meV per atom below the crystal."]}, "run_times": {"this_property": ["r²SCAN+rVV10 single point with electric field gradients (10 atoms, 200 k-points): 14 s on 16 vCPUs (Intel Xeon)."]}}